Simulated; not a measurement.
{"series": "Selective deposition: each precursor on hydroxylated wurtzite ZnO(0001), with 5.6 bridging OH per nm²", "what_changes": "the precursor", "about": "These values are gathered from the members' own records, and the series may have further members that aren't given here. A pair of members is compared in the methods that have both. The methods disagree on it if two put it in opposite orders, each by more than any stated margin, and it's otherwise too close to tell if one is within that margin. Signs are counted likewise. A percentage is null where the mean size is within the margin. Agreement between methods doesn't show that they're right.", "quantities": [{"quantity": "the whole molecule's adsorption energy, in eV", "methods_and_checks": ["Plane-wave PAW DFT on slabs in the DFT code. Learned potentials proposed the structures, r²SCAN+rVV10 converged them, and any other method is a single point on those. Energies have no zero-point terms. The fastest of the searched reactions is taken for each member, by transition-state theory at 250 °C and 10 Pa, so its sort can change along the series. No rate can exceed the gas's collisions with a site. A star marks what is bound to the surface, and an amorphous face is one small patch, whose sites may not be typical. A product can fall back until its by-product leaves, or until a further step uses it up, which is assumed to take a second. An H atom that splits off an arriving molecule on a metal is assumed not to return. This method's transition states missed our check against measurements: r²SCAN+rVV10 put 18 of 19, mostly of small molecules on silicon and metals, lower against the gas than experiments do, and was off by 0.38 eV on average (76% of their mean size, or 3.7 decades in a rate at 250 °C), and rev-vdW-DF2 by 0.30 eV (59%). A second check judged r²SCAN+rVV10's mean errors by pass marks that we fixed beforehand. Its measurements are mostly of small molecules, and its desorptions mostly of weakly bound ones, near 200 K. The 55 free-energy barriers to desorption from metals were 22% off, mostly too high, which passes, but is no better than guessing one value for all (rev-vdW-DF2 was 30% off, mostly too low, and misses). Without Au and Ag r²SCAN+rVV10's error is 32%, which would miss. The 31 on bare oxides and graphite were 18% off, which passes (rev-vdW-DF2 was 29% off, and misses). The 20 prefactors of desorption were 1.5 decades off, mostly too high, which only just passes, but is no better than guessing one value for all. The 16 free-energy barriers to a first reaction on metals were 26% off, mostly too low, which misses (rev-vdW-DF2 was 26% off, mostly too low, and misses). The 14 free-energy barriers to a layer's decomposition on metals were 51% off, mostly too high, which misses, and is no better than guessing one value for all (rev-vdW-DF2 was 50% off, and misses). The worst was four times too high, in a perfect layer that left its fragments no free site, and 3 more layers gave no value. The 10 chances that a precursor reacts at a collision were 4.2 decades off, too high in 8, which misses, and is no better than guessing one value for all (rev-vdW-DF2 was 4.0 decades off, too high in 8, and misses). About half of those references are our estimates from the dose that saturates a face, whereas the calculation is for its best site. The 12 chances that H₂ or CH₄ reacts at a collision with a metal were 1.6 decades off, too high in 12, which passes (rev-vdW-DF2 was 1.0 decades off, too high in 10, and passes). The 43 full layers' densities were 27% off, which misses. On metals the outcome was right for 42 of 43 molecules that react on heating, and 18 of 27 that leave whole, which misses. Another 5 of its slowest cases hadn't ended. No rate was checked for a precursor of Mo, Ru or Hf, on a native oxide, or for any precursor on a layer. These are calculated steps on ideal slabs, and no forecast of whether or where a film grows, even where the methods agree. A rule that we built on such steps called 22 of 50 published cases of selective deposition rightly (44%), where always saying “no selectivity” gets 25."], "members": [{"member": "HfCl₄ [hafnium tetrachloride]", "note": "The face has rearranged under the bound molecule, in that 7 of its Zn–O and 1 of its O–H bonds parted. The binding includes that, and no barrier to it was searched for.", "r²SCAN+rVV10": -3.83, "rev-vdW-DF2": -3.35, "optB88-vdW": -3.55, "HSE06-D3(BJ)": -4.12, "ωB97M-V": -3.83}, {"member": "HfCp(NMe₂)₃ [(cyclopentadienyl)tris(dimethylamido)hafnium]", "note": "The face has rearranged under the bound molecule, in that 5 of its Zn–O bonds parted. The binding includes that, and no barrier to it was searched for. The bound molecule has a bond far longer than in the gas (Hf–N, by 22%), so it's only loosely called whole. The lowest pose, at -2.43 eV in r²SCAN+rVV10, has one of the molecule's own bonds open. It isn't taken as the bound molecule, as a reaction's path opens such a bond on its way. That can be easy, and a molecule that settles in that pose is held more firmly, and may face higher barriers, than is given.", "r²SCAN+rVV10": -2.3, "rev-vdW-DF2": -1.85, "optB88-vdW": -2.21, "HSE06-D3(BJ)": -2.36}, {"member": "Mo(CO)₆ [hexacarbonylmolybdenum]", "r²SCAN+rVV10": -0.59, "rev-vdW-DF2": -0.32, "optB88-vdW": -0.57, "HSE06-D3(BJ)": -0.62, "ωB97M-V": -0.59}, {"member": "MoF₆ [molybdenum hexafluoride]", "note": "The face has rearranged under the bound molecule, in that 5 of its Zn–O and 1 of its O–H bonds parted. The binding includes that, and no barrier to it was searched for.", "r²SCAN+rVV10": -3.33, "rev-vdW-DF2": -2.82, "optB88-vdW": -3.0, "HSE06-D3(BJ)": -3.44, "ωB97M-V": -3.38}, {"member": "MoOCl₄ [tetrachlorooxomolybdenum]", "note": "The face has rearranged under the bound molecule, in that 5 of its Zn–O and 1 of its O–H bonds parted. The binding includes that, and no barrier to it was searched for. The search for poses also met a reacted state (MoOCl₄ → MoOCl₃* + Cl*) at about -4.1 eV in r²SCAN+rVV10, below the bound molecule and every product on the surface that is given. No path to it is given, so the molecule may be held more firmly than these values and rates suggest.", "r²SCAN+rVV10": -3.56, "rev-vdW-DF2": -3.16, "optB88-vdW": -3.34, "HSE06-D3(BJ)": -3.84, "ωB97M-V": -3.49}, {"member": "MoO₂Cl₂ [dichlorodioxomolybdenum]", "note": "The face has rearranged under the bound molecule, in that 5 of its Zn–O and 1 of its O–H bonds parted. The binding includes that, and no barrier to it was searched for.", "r²SCAN+rVV10": -3.62, "rev-vdW-DF2": -3.16, "optB88-vdW": -3.34, "HSE06-D3(BJ)": -3.88, "ωB97M-V": -3.55}, {"member": "Ru(EtCp)₂ [bis(ethylcyclopentadienyl)ruthenium]", "r²SCAN+rVV10": -1.16, "rev-vdW-DF2": -0.85, "optB88-vdW": -1.2, "HSE06-D3(BJ)": -1.17, "ωB97M-V": -1.19}, {"member": "Ru(dmbd)(CO)₃ [tricarbonyl(2,3-dimethylbutadiene)ruthenium]", "note": "D3's coefficients for Ru switch near these structures, by a step of about 0.11 eV for each such atom, so HSE06-D3(BJ)'s values are less sure.", "r²SCAN+rVV10": -0.85, "rev-vdW-DF2": -0.61, "optB88-vdW": -0.86, "HSE06-D3(BJ)": -0.87, "ωB97M-V": -0.84}, {"member": "Ru(tmm)(CO)₃ [tricarbonyl(trimethylenemethane)ruthenium]", "note": "The face has rearranged under the bound molecule, in that 1 of its Zn–O bonds parted. The binding includes that, and no barrier to it was searched for.", "r²SCAN+rVV10": -0.69, "rev-vdW-DF2": -0.46, "optB88-vdW": -0.68, "HSE06-D3(BJ)": -0.7, "ωB97M-V": -0.68}, {"member": "RuCp₂ [bis(cyclopentadienyl)ruthenium]", "r²SCAN+rVV10": -0.81, "rev-vdW-DF2": -0.57, "optB88-vdW": -0.79, "HSE06-D3(BJ)": -0.83, "ωB97M-V": -0.82}, {"member": "RuO₄ [ruthenium tetroxide]", "note": "The face has rearranged under the bound molecule, in that 4 of its Zn–O bonds parted. The binding includes that, and no barrier to it was searched for.", "r²SCAN+rVV10": -1.18, "rev-vdW-DF2": -0.93, "optB88-vdW": -1.06, "HSE06-D3(BJ)": -0.98}]}, {"quantity": "the energy of the fastest reaction's top, from the reactants, in eV", "methods_and_checks": ["Plane-wave PAW DFT on slabs in the DFT code. Learned potentials proposed the structures, r²SCAN+rVV10 converged them, and any other method is a single point on those. Energies have no zero-point terms. The fastest of the searched reactions is taken for each member, by transition-state theory at 250 °C and 10 Pa, so its sort can change along the series. No rate can exceed the gas's collisions with a site. A star marks what is bound to the surface, and an amorphous face is one small patch, whose sites may not be typical. A product can fall back until its by-product leaves, or until a further step uses it up, which is assumed to take a second. An H atom that splits off an arriving molecule on a metal is assumed not to return. This method's transition states missed our check against measurements: r²SCAN+rVV10 put 18 of 19, mostly of small molecules on silicon and metals, lower against the gas than experiments do, and was off by 0.38 eV on average (76% of their mean size, or 3.7 decades in a rate at 250 °C), and rev-vdW-DF2 by 0.30 eV (59%). A second check judged r²SCAN+rVV10's mean errors by pass marks that we fixed beforehand. Its measurements are mostly of small molecules, and its desorptions mostly of weakly bound ones, near 200 K. The 55 free-energy barriers to desorption from metals were 22% off, mostly too high, which passes, but is no better than guessing one value for all (rev-vdW-DF2 was 30% off, mostly too low, and misses). Without Au and Ag r²SCAN+rVV10's error is 32%, which would miss. The 31 on bare oxides and graphite were 18% off, which passes (rev-vdW-DF2 was 29% off, and misses). The 20 prefactors of desorption were 1.5 decades off, mostly too high, which only just passes, but is no better than guessing one value for all. The 16 free-energy barriers to a first reaction on metals were 26% off, mostly too low, which misses (rev-vdW-DF2 was 26% off, mostly too low, and misses). The 14 free-energy barriers to a layer's decomposition on metals were 51% off, mostly too high, which misses, and is no better than guessing one value for all (rev-vdW-DF2 was 50% off, and misses). The worst was four times too high, in a perfect layer that left its fragments no free site, and 3 more layers gave no value. The 10 chances that a precursor reacts at a collision were 4.2 decades off, too high in 8, which misses, and is no better than guessing one value for all (rev-vdW-DF2 was 4.0 decades off, too high in 8, and misses). About half of those references are our estimates from the dose that saturates a face, whereas the calculation is for its best site. The 12 chances that H₂ or CH₄ reacts at a collision with a metal were 1.6 decades off, too high in 12, which passes (rev-vdW-DF2 was 1.0 decades off, too high in 10, and passes). The 43 full layers' densities were 27% off, which misses. On metals the outcome was right for 42 of 43 molecules that react on heating, and 18 of 27 that leave whole, which misses. Another 5 of its slowest cases hadn't ended. No rate was checked for a precursor of Mo, Ru or Hf, on a native oxide, or for any precursor on a layer. These are calculated steps on ideal slabs, and no forecast of whether or where a film grows, even where the methods agree. A rule that we built on such steps called 22 of 50 published cases of selective deposition rightly (44%), where always saying “no selectivity” gets 25."], "members": [{"member": "HfCl₄ [hafnium tetrachloride]", "note": "HfCl₄ → HfCl₃* + Cl*. The face has rearranged under the bound molecule, in that 7 of its Zn–O and 1 of its O–H bonds parted. The binding includes that, and no barrier to it was searched for.", "r²SCAN+rVV10": -3.34, "rev-vdW-DF2": -2.87, "optB88-vdW": -3.07, "HSE06-D3(BJ)": -3.58, "ωB97M-V": -3.5}, {"member": "HfCp(NMe₂)₃ [(cyclopentadienyl)tris(dimethylamido)hafnium]", "note": "O–H* + HfCp(NMe₂)₃ → O–Hf(C₅H₅)(NMe₂)₂* + HNMe₂. The face has rearranged under the bound molecule, in that 5 of its Zn–O bonds parted. The binding includes that, and no barrier to it was searched for. The bound molecule has a bond far longer than in the gas (Hf–N, by 22%), so it's only loosely called whole. The lowest pose, at -2.43 eV in r²SCAN+rVV10, has one of the molecule's own bonds open. It isn't taken as the bound molecule, as a reaction's path opens such a bond on its way. That can be easy, and a molecule that settles in that pose is held more firmly, and may face higher barriers, than is given.", "r²SCAN+rVV10": -2.19, "rev-vdW-DF2": -1.75, "optB88-vdW": -2.09, "HSE06-D3(BJ)": -2.22}, {"member": "Mo(CO)₆ [hexacarbonylmolybdenum]", "note": "Mo(CO)₆ → MoC₆O₆*, with new covalent bonds, and then H₂O leaves to the gas, having formed from the face's own OH groups. Its by-product was taken away and the rest relaxed. A short scan of any bond that held it met nothing harder than the reaction itself, but no saddle was searched for, so the rate is an upper limit.", "r²SCAN+rVV10": -0.3, "rev-vdW-DF2": -0.08, "optB88-vdW": -0.3, "HSE06-D3(BJ)": -0.32, "ωB97M-V": -0.1}, {"member": "MoF₆ [molybdenum hexafluoride]", "note": "O–H* + MoF₆ → O–MoF₅* + HF, with that O pulled off the face in the product's settled form. Its saddle is very loose, or another motion's. In r²SCAN+rVV10 its products lie 0.26 eV above that top, which can matter more to its rate. The face has rearranged under the bound molecule, in that 5 of its Zn–O and 1 of its O–H bonds parted. The binding includes that, and no barrier to it was searched for.", "r²SCAN+rVV10": -2.28, "rev-vdW-DF2": -1.83, "optB88-vdW": -2.05, "HSE06-D3(BJ)": -2.4}, {"member": "MoO₂Cl₂ [dichlorodioxomolybdenum]", "note": "MoO₂Cl₂ → MoO₂Cl* + Cl*. Another proposed path, which might be lower, came to nothing in DFT. The face has rearranged under the bound molecule, in that 5 of its Zn–O and 1 of its O–H bonds parted. The binding includes that, and no barrier to it was searched for.", "r²SCAN+rVV10": -3.42, "rev-vdW-DF2": -2.95, "optB88-vdW": -3.13, "HSE06-D3(BJ)": -3.66, "ωB97M-V": -3.34}, {"member": "Ru(EtCp)₂ [bis(ethylcyclopentadienyl)ruthenium]", "note": "Ru(EtCp)₂ → Ru(EtCp)* + EtCp*. One of its bonds parts where no saddle was located, so its saddle is that of another stage.", "r²SCAN+rVV10": 0.43, "rev-vdW-DF2": 0.78, "optB88-vdW": 0.34, "HSE06-D3(BJ)": 0.54}, {"member": "Ru(dmbd)(CO)₃ [tricarbonyl(2,3-dimethylbutadiene)ruthenium]", "note": "Ru(dmbd)(CO)₃ → RuC₉H₁₀O₃*, with new covalent bonds, and then H₂O leaves to the gas, having formed from the face's own OH groups. Its by-product was taken away and the rest relaxed. A short scan of any bond that held it met nothing harder than the reaction itself, but no saddle was searched for, so the rate is an upper limit. D3's coefficients for Ru switch near these structures, by a step of about 0.11 eV for each such atom, so HSE06-D3(BJ)'s values are less sure.", "r²SCAN+rVV10": -0.3, "rev-vdW-DF2": -0.05, "optB88-vdW": -0.29, "HSE06-D3(BJ)": -0.23}, {"member": "Ru(tmm)(CO)₃ [tricarbonyl(trimethylenemethane)ruthenium]", "note": "Ru(tmm)(CO)₃ → RuC₇H₆O₃*, with new covalent bonds, and then H₂O leaves to the gas, having formed from the face's own OH groups. Its by-product was taken away and the rest relaxed. A short scan of any bond that held it met nothing harder than the reaction itself, but no saddle was searched for, so the rate is an upper limit. The face has rearranged under the bound molecule, in that 1 of its Zn–O bonds parted. The binding includes that, and no barrier to it was searched for.", "r²SCAN+rVV10": -0.21, "rev-vdW-DF2": -0.07, "optB88-vdW": -0.25, "HSE06-D3(BJ)": -0.23}, {"member": "RuCp₂ [bis(cyclopentadienyl)ruthenium]", "note": "RuCp₂ → Ru(C₅H₅)* + C₅H₅*. Its top is no saddle, but a structure on the way that stands in for one, so it's rough.", "r²SCAN+rVV10": 0.71, "rev-vdW-DF2": 0.99, "optB88-vdW": 0.64, "HSE06-D3(BJ)": 0.61}, {"member": "RuO₄ [ruthenium tetroxide]", "note": "O–H* + RuO₄ → O–RuO₃(OH)*. In its product's settled form a further bond (Ru–O) is 30% longer than in the gas, and so has all but parted. The face has rearranged under the bound molecule, in that 4 of its Zn–O bonds parted. The binding includes that, and no barrier to it was searched for.", "r²SCAN+rVV10": -0.94, "rev-vdW-DF2": -0.55, "optB88-vdW": -0.68, "HSE06-D3(BJ)": -0.47}]}, {"quantity": "the fastest reaction's barrier from the bound molecule, in eV", "methods_and_checks": ["Plane-wave PAW DFT on slabs in the DFT code. Learned potentials proposed the structures, r²SCAN+rVV10 converged them, and any other method is a single point on those. Energies have no zero-point terms. The fastest of the searched reactions is taken for each member, by transition-state theory at 250 °C and 10 Pa, so its sort can change along the series. No rate can exceed the gas's collisions with a site. A star marks what is bound to the surface, and an amorphous face is one small patch, whose sites may not be typical. A product can fall back until its by-product leaves, or until a further step uses it up, which is assumed to take a second. An H atom that splits off an arriving molecule on a metal is assumed not to return. This method's transition states missed our check against measurements: r²SCAN+rVV10 put 18 of 19, mostly of small molecules on silicon and metals, lower against the gas than experiments do, and was off by 0.38 eV on average (76% of their mean size, or 3.7 decades in a rate at 250 °C), and rev-vdW-DF2 by 0.30 eV (59%). A second check judged r²SCAN+rVV10's mean errors by pass marks that we fixed beforehand. Its measurements are mostly of small molecules, and its desorptions mostly of weakly bound ones, near 200 K. The 55 free-energy barriers to desorption from metals were 22% off, mostly too high, which passes, but is no better than guessing one value for all (rev-vdW-DF2 was 30% off, mostly too low, and misses). Without Au and Ag r²SCAN+rVV10's error is 32%, which would miss. The 31 on bare oxides and graphite were 18% off, which passes (rev-vdW-DF2 was 29% off, and misses). The 20 prefactors of desorption were 1.5 decades off, mostly too high, which only just passes, but is no better than guessing one value for all. The 16 free-energy barriers to a first reaction on metals were 26% off, mostly too low, which misses (rev-vdW-DF2 was 26% off, mostly too low, and misses). The 14 free-energy barriers to a layer's decomposition on metals were 51% off, mostly too high, which misses, and is no better than guessing one value for all (rev-vdW-DF2 was 50% off, and misses). The worst was four times too high, in a perfect layer that left its fragments no free site, and 3 more layers gave no value. The 10 chances that a precursor reacts at a collision were 4.2 decades off, too high in 8, which misses, and is no better than guessing one value for all (rev-vdW-DF2 was 4.0 decades off, too high in 8, and misses). About half of those references are our estimates from the dose that saturates a face, whereas the calculation is for its best site. The 12 chances that H₂ or CH₄ reacts at a collision with a metal were 1.6 decades off, too high in 12, which passes (rev-vdW-DF2 was 1.0 decades off, too high in 10, and passes). The 43 full layers' densities were 27% off, which misses. On metals the outcome was right for 42 of 43 molecules that react on heating, and 18 of 27 that leave whole, which misses. Another 5 of its slowest cases hadn't ended. No rate was checked for a precursor of Mo, Ru or Hf, on a native oxide, or for any precursor on a layer. These are calculated steps on ideal slabs, and no forecast of whether or where a film grows, even where the methods agree. A rule that we built on such steps called 22 of 50 published cases of selective deposition rightly (44%), where always saying “no selectivity” gets 25."], "members": [{"member": "HfCl₄ [hafnium tetrachloride]", "note": "HfCl₄ → HfCl₃* + Cl*. The face has rearranged under the bound molecule, in that 7 of its Zn–O and 1 of its O–H bonds parted. The binding includes that, and no barrier to it was searched for.", "r²SCAN+rVV10": 0.49, "rev-vdW-DF2": 0.48, "optB88-vdW": 0.47, "ωB97M-V": 0.33}, {"member": "HfCp(NMe₂)₃ [(cyclopentadienyl)tris(dimethylamido)hafnium]", "note": "O–H* + HfCp(NMe₂)₃ → O–Hf(C₅H₅)(NMe₂)₂* + HNMe₂. The face has rearranged under the bound molecule, in that 5 of its Zn–O bonds parted. The binding includes that, and no barrier to it was searched for. The bound molecule has a bond far longer than in the gas (Hf–N, by 22%), so it's only loosely called whole. The lowest pose, at -2.43 eV in r²SCAN+rVV10, has one of the molecule's own bonds open. It isn't taken as the bound molecule, as a reaction's path opens such a bond on its way. That can be easy, and a molecule that settles in that pose is held more firmly, and may face higher barriers, than is given.", "r²SCAN+rVV10": 0.11, "rev-vdW-DF2": 0.1, "optB88-vdW": 0.12, "HSE06-D3(BJ)": 0.14}, {"member": "Mo(CO)₆ [hexacarbonylmolybdenum]", "note": "Mo(CO)₆ → MoC₆O₆*, with new covalent bonds, and then H₂O leaves to the gas, having formed from the face's own OH groups. Its by-product was taken away and the rest relaxed. A short scan of any bond that held it met nothing harder than the reaction itself, but no saddle was searched for, so the rate is an upper limit.", "r²SCAN+rVV10": 0.29, "rev-vdW-DF2": 0.24, "optB88-vdW": 0.27, "HSE06-D3(BJ)": 0.3, "ωB97M-V": 0.49}, {"member": "MoF₆ [molybdenum hexafluoride]", "note": "O–H* + MoF₆ → O–MoF₅* + HF, with that O pulled off the face in the product's settled form. Its saddle is very loose, or another motion's. In r²SCAN+rVV10 its products lie 0.26 eV above that top, which can matter more to its rate. The face has rearranged under the bound molecule, in that 5 of its Zn–O and 1 of its O–H bonds parted. The binding includes that, and no barrier to it was searched for.", "r²SCAN+rVV10": 1.05, "rev-vdW-DF2": 0.99, "optB88-vdW": 0.95, "HSE06-D3(BJ)": 1.03}, {"member": "MoO₂Cl₂ [dichlorodioxomolybdenum]", "note": "MoO₂Cl₂ → MoO₂Cl* + Cl*. Another proposed path, which might be lower, came to nothing in DFT. The face has rearranged under the bound molecule, in that 5 of its Zn–O and 1 of its O–H bonds parted. The binding includes that, and no barrier to it was searched for.", "r²SCAN+rVV10": 0.2, "rev-vdW-DF2": 0.21, "optB88-vdW": 0.21, "HSE06-D3(BJ)": 0.22, "ωB97M-V": 0.21}, {"member": "Ru(EtCp)₂ [bis(ethylcyclopentadienyl)ruthenium]", "note": "Ru(EtCp)₂ → Ru(EtCp)* + EtCp*. One of its bonds parts where no saddle was located, so its saddle is that of another stage.", "r²SCAN+rVV10": 1.59, "rev-vdW-DF2": 1.63, "optB88-vdW": 1.54, "HSE06-D3(BJ)": 1.7}, {"member": "Ru(dmbd)(CO)₃ [tricarbonyl(2,3-dimethylbutadiene)ruthenium]", "note": "Ru(dmbd)(CO)₃ → RuC₉H₁₀O₃*, with new covalent bonds, and then H₂O leaves to the gas, having formed from the face's own OH groups. Its by-product was taken away and the rest relaxed. A short scan of any bond that held it met nothing harder than the reaction itself, but no saddle was searched for, so the rate is an upper limit. D3's coefficients for Ru switch near these structures, by a step of about 0.11 eV for each such atom, so HSE06-D3(BJ)'s values are less sure.", "r²SCAN+rVV10": 0.55, "rev-vdW-DF2": 0.56, "optB88-vdW": 0.57, "HSE06-D3(BJ)": 0.63}, {"member": "Ru(tmm)(CO)₃ [tricarbonyl(trimethylenemethane)ruthenium]", "note": "Ru(tmm)(CO)₃ → RuC₇H₆O₃*, with new covalent bonds, and then H₂O leaves to the gas, having formed from the face's own OH groups. Its by-product was taken away and the rest relaxed. A short scan of any bond that held it met nothing harder than the reaction itself, but no saddle was searched for, so the rate is an upper limit. The face has rearranged under the bound molecule, in that 1 of its Zn–O bonds parted. The binding includes that, and no barrier to it was searched for.", "r²SCAN+rVV10": 0.48, "rev-vdW-DF2": 0.39, "optB88-vdW": 0.43, "HSE06-D3(BJ)": 0.47}, {"member": "RuCp₂ [bis(cyclopentadienyl)ruthenium]", "note": "RuCp₂ → Ru(C₅H₅)* + C₅H₅*. Its top is no saddle, but a structure on the way that stands in for one, so it's rough.", "r²SCAN+rVV10": 1.52, "rev-vdW-DF2": 1.56, "optB88-vdW": 1.43, "HSE06-D3(BJ)": 1.45}, {"member": "RuO₄ [ruthenium tetroxide]", "note": "O–H* + RuO₄ → O–RuO₃(OH)*. In its product's settled form a further bond (Ru–O) is 30% longer than in the gas, and so has all but parted. The face has rearranged under the bound molecule, in that 4 of its Zn–O bonds parted. The binding includes that, and no barrier to it was searched for.", "r²SCAN+rVV10": 0.23, "rev-vdW-DF2": 0.38, "optB88-vdW": 0.38, "HSE06-D3(BJ)": 0.51}]}, {"quantity": "the fastest reaction's effective free-energy barrier G at 250 °C and 10 Pa, in eV, such that its rate for a site is (kT/h) exp(−G/kT)", "methods_and_checks": ["Plane-wave PAW DFT on slabs in the DFT code. Learned potentials proposed the structures, r²SCAN+rVV10 converged them, and any other method is a single point on those. Energies have no zero-point terms. The fastest of the searched reactions is taken for each member, by transition-state theory at 250 °C and 10 Pa, so its sort can change along the series. No rate can exceed the gas's collisions with a site. A star marks what is bound to the surface, and an amorphous face is one small patch, whose sites may not be typical. A product can fall back until its by-product leaves, or until a further step uses it up, which is assumed to take a second. An H atom that splits off an arriving molecule on a metal is assumed not to return. This method's transition states missed our check against measurements: r²SCAN+rVV10 put 18 of 19, mostly of small molecules on silicon and metals, lower against the gas than experiments do, and was off by 0.38 eV on average (76% of their mean size, or 3.7 decades in a rate at 250 °C), and rev-vdW-DF2 by 0.30 eV (59%). A second check judged r²SCAN+rVV10's mean errors by pass marks that we fixed beforehand. Its measurements are mostly of small molecules, and its desorptions mostly of weakly bound ones, near 200 K. The 55 free-energy barriers to desorption from metals were 22% off, mostly too high, which passes, but is no better than guessing one value for all (rev-vdW-DF2 was 30% off, mostly too low, and misses). Without Au and Ag r²SCAN+rVV10's error is 32%, which would miss. The 31 on bare oxides and graphite were 18% off, which passes (rev-vdW-DF2 was 29% off, and misses). The 20 prefactors of desorption were 1.5 decades off, mostly too high, which only just passes, but is no better than guessing one value for all. The 16 free-energy barriers to a first reaction on metals were 26% off, mostly too low, which misses (rev-vdW-DF2 was 26% off, mostly too low, and misses). The 14 free-energy barriers to a layer's decomposition on metals were 51% off, mostly too high, which misses, and is no better than guessing one value for all (rev-vdW-DF2 was 50% off, and misses). The worst was four times too high, in a perfect layer that left its fragments no free site, and 3 more layers gave no value. The 10 chances that a precursor reacts at a collision were 4.2 decades off, too high in 8, which misses, and is no better than guessing one value for all (rev-vdW-DF2 was 4.0 decades off, too high in 8, and misses). About half of those references are our estimates from the dose that saturates a face, whereas the calculation is for its best site. The 12 chances that H₂ or CH₄ reacts at a collision with a metal were 1.6 decades off, too high in 12, which passes (rev-vdW-DF2 was 1.0 decades off, too high in 10, and passes). The 43 full layers' densities were 27% off, which misses. On metals the outcome was right for 42 of 43 molecules that react on heating, and 18 of 27 that leave whole, which misses. Another 5 of its slowest cases hadn't ended. No rate was checked for a precursor of Mo, Ru or Hf, on a native oxide, or for any precursor on a layer. These are calculated steps on ideal slabs, and no forecast of whether or where a film grows, even where the methods agree. A rule that we built on such steps called 22 of 50 published cases of selective deposition rightly (44%), where always saying “no selectivity” gets 25."], "members": [{"member": "HfCl₄ [hafnium tetrachloride]", "note": "HfCl₄ → HfCl₃* + Cl*. In r²SCAN+rVV10 that rate is 10^4.1 s⁻¹. Even unreacted, the molecule stays bound for over a second. The face has rearranged under the bound molecule, in that 7 of its Zn–O and 1 of its O–H bonds parted. The binding includes that, and no barrier to it was searched for.", "r²SCAN+rVV10": 0.93, "rev-vdW-DF2": 0.93, "optB88-vdW": 0.93, "HSE06-D3(BJ)": 0.93, "ωB97M-V": 0.93}, {"member": "HfCp(NMe₂)₃ [(cyclopentadienyl)tris(dimethylamido)hafnium]", "note": "O–H* + HfCp(NMe₂)₃ → O–Hf(C₅H₅)(NMe₂)₂* + HNMe₂. In r²SCAN+rVV10 that rate is 10^4.1 s⁻¹. The face has rearranged under the bound molecule, in that 5 of its Zn–O bonds parted. The binding includes that, and no barrier to it was searched for. The bound molecule has a bond far longer than in the gas (Hf–N, by 22%), so it's only loosely called whole. The lowest pose, at -2.43 eV in r²SCAN+rVV10, has one of the molecule's own bonds open. It isn't taken as the bound molecule, as a reaction's path opens such a bond on its way. That can be easy, and a molecule that settles in that pose is held more firmly, and may face higher barriers, than is given.", "r²SCAN+rVV10": 0.93, "rev-vdW-DF2": 0.93, "optB88-vdW": 0.93, "HSE06-D3(BJ)": 0.93}, {"member": "Mo(CO)₆ [hexacarbonylmolybdenum]", "note": "Mo(CO)₆ → MoC₆O₆*, with new covalent bonds, and then H₂O leaves to the gas, having formed from the face's own OH groups. Its by-product was taken away and the rest relaxed. A short scan of any bond that held it met nothing harder than the reaction itself, but no saddle was searched for, so the rate is an upper limit. In r²SCAN+rVV10 that rate is 10^1.2 s⁻¹.", "r²SCAN+rVV10": 1.23, "rev-vdW-DF2": 1.45, "optB88-vdW": 1.23, "HSE06-D3(BJ)": 1.2}, {"member": "MoF₆ [molybdenum hexafluoride]", "note": "O–H* + MoF₆ → O–MoF₅* + HF, with that O pulled off the face in the product's settled form. Its saddle is very loose, or another motion's. In r²SCAN+rVV10 its products lie 0.26 eV above that top, which can matter more to its rate. In r²SCAN+rVV10 that rate is 10^4.2 s⁻¹. Even unreacted, the molecule stays bound for over a second. The face has rearranged under the bound molecule, in that 5 of its Zn–O and 1 of its O–H bonds parted. The binding includes that, and no barrier to it was searched for.", "r²SCAN+rVV10": 0.92, "rev-vdW-DF2": 0.92, "optB88-vdW": 0.92, "HSE06-D3(BJ)": 0.92}, {"member": "MoO₂Cl₂ [dichlorodioxomolybdenum]", "note": "MoO₂Cl₂ → MoO₂Cl* + Cl*. Another proposed path, which might be lower, came to nothing in DFT. No value is given, since a reaction is crossed far faster than any lasts, so that the rate would rest on what happens next. Even unreacted, the molecule stays bound for over a second. The face has rearranged under the bound molecule, in that 5 of its Zn–O and 1 of its O–H bonds parted. The binding includes that, and no barrier to it was searched for."}, {"member": "Ru(EtCp)₂ [bis(ethylcyclopentadienyl)ruthenium]", "note": "Ru(EtCp)₂ → Ru(EtCp)* + EtCp*. One of its bonds parts where no saddle was located, so its saddle is that of another stage. No value is given, since a reaction is crossed far faster than any lasts, so that the rate would rest on what happens next."}, {"member": "Ru(dmbd)(CO)₃ [tricarbonyl(2,3-dimethylbutadiene)ruthenium]", "note": "Ru(dmbd)(CO)₃ → RuC₉H₁₀O₃*, with new covalent bonds, and then H₂O leaves to the gas, having formed from the face's own OH groups. Its by-product was taken away and the rest relaxed. A short scan of any bond that held it met nothing harder than the reaction itself, but no saddle was searched for, so the rate is an upper limit. In r²SCAN+rVV10 that rate is 10^-0.0 s⁻¹. D3's coefficients for Ru switch near these structures, by a step of about 0.11 eV for each such atom, so HSE06-D3(BJ)'s values are less sure.", "r²SCAN+rVV10": 1.36, "rev-vdW-DF2": 1.6, "optB88-vdW": 1.36, "HSE06-D3(BJ)": 1.42}, {"member": "Ru(tmm)(CO)₃ [tricarbonyl(trimethylenemethane)ruthenium]", "note": "Ru(tmm)(CO)₃ → RuC₇H₆O₃*, with new covalent bonds, and then H₂O leaves to the gas, having formed from the face's own OH groups. Its by-product was taken away and the rest relaxed. A short scan of any bond that held it met nothing harder than the reaction itself, but no saddle was searched for, so the rate is an upper limit. In r²SCAN+rVV10 that rate is 10^1.0 s⁻¹. The face has rearranged under the bound molecule, in that 1 of its Zn–O bonds parted. The binding includes that, and no barrier to it was searched for.", "r²SCAN+rVV10": 1.25, "rev-vdW-DF2": 1.4, "optB88-vdW": 1.21, "HSE06-D3(BJ)": 1.23}, {"member": "RuCp₂ [bis(cyclopentadienyl)ruthenium]", "note": "RuCp₂ → Ru(C₅H₅)* + C₅H₅*. Its top is no saddle, but a structure on the way that stands in for one, so it's rough. No value is given, since a reaction is crossed far faster than any lasts, so that the rate would rest on what happens next."}, {"member": "RuO₄ [ruthenium tetroxide]", "note": "O–H* + RuO₄ → O–RuO₃(OH)*. In its product's settled form a further bond (Ru–O) is 30% longer than in the gas, and so has all but parted. No value is given, since a reaction is crossed far faster than any lasts, so that the rate would rest on what happens next. The face has rearranged under the bound molecule, in that 4 of its Zn–O bonds parted. The binding includes that, and no barrier to it was searched for."}]}]}